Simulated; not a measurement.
{"molecule": "MoCp(CO)3", "what": "How tricarbonyl(cyclopentadienyl)molybdenum ionises, takes up an electron and breaks into ions, in the gas", "formula": "C8H5MoO3", "ligands": {"Cp": "cyclopentadienyl", "CO": "carbonyl"}, "about": "Each species is calculated as one molecule in vacuum, in its lowest form found. Molecules are chosen to fill series, and some have never been made.", "series": ["The ions of Mo(CO)3X, in the gas", "The ions of MoCp(CO)ₙ, in the gas", "Ions by the loss of X from Mo(CO)3X, in the gas", "Ions by the loss of Cp from MoCp(CO)ₙ, in the gas", "Ions by the loss of CO from Mo(CO)3X, in the gas", "Ions by the loss of CO from MoCp(CO)ₙ, in the gas"], "method": {"program": "PySCF 2.15.1, with density fitting. Our own code converges most of its orbitals, by direct minimisation, moves the atoms, and does some of its sums in a faster order.", "structures": "Relaxed in ωB97X-D3(BJ) and def2-TZVP (def2-SVP on C and H past 12 atoms), with core potentials beyond Kr, and with diffuse s and p functions for an anion. Differences of its forces gave the harmonic vibrations. Hirshfeld's charges and spins rest on spherical, spin-restricted Hartree–Fock atoms in their ground configurations, with fractional fillings.", "search": "A neutral's shapes, conformers and spins were searched with the learned potential OrbMol-v2, and then with DFT. Each ion was relaxed in its likely spins, first in def2-SVP, from the neutral's structure, from forms that the potential proposed and, with up to 8 atoms, from stretched and bent ones. It's the lowest form that any start reached, even if its bonds changed. Other isomers weren't searched for, and may lie lower.", "energies": "Differences of single points on those structures, with all electrons and scalar relativity (X2C), in x2c-TZVPPall with diffuse s, p and d functions (on H, x2c-TZVPall with a diffuse s). Each electronic state is the lowest found in ωB97X-D3(BJ), and the other methods start from it. Open shells are unrestricted, and so is a singlet where that was found to lower it. The main method is ωB97M-V, whose VV10 term is added after convergence, and B2GP-PLYP is a double hybrid. Each species has the spin that is lowest in ωB97M-V, unless all three other functionals put another lower. PBE0, and r²SCAN more so, tend to spread a hole or an extra electron too widely, which makes such ions too stable. An anion counts only if it holds its electron, in ωB97M-V and at its own structure, since the energy of one that doesn't depends on the basis.", "shared_terms": "Every method's value includes the same spin–orbit shift, from two-component X2C with Boettger's screening, in a split-valence basis, with 30% exact and 70% non-collinear Slater exchange, whose spin part is scaled where a transition metal's spin would otherwise change. In tests that scaling itself lowered a state by up to 0.14 eV (2% of an ionisation energy), and which states had it isn't recorded. The shift can also miss much of a degenerate level's lowering, which matters most in small radicals of heavy metals. Adiabatic values and thresholds are for 0 K, with the same unscaled zero-point energies. Vertical ones have none. An affinity is positive where the anion lies below the neutral.", "neutrals_whose_search_was_refined_in_PBE0-D3(BJ)_in_dft": ["MoCp(CO)3", "Mo(CO)3", "Cp", "MoCp(CO)2", "CO"]}, "checks_against_measurements": ["On 24 measured vertical ionisation energies of transition metals' compounds (d⁰ and d¹⁰ halides and oxides, metallocenes and two carbonyls), ωB97M-V is off by a mean of 0.22 eV (2.3%), which passes the limit of 5% that was set beforehand, as do its trends. Its mean signed error is -0.7%, and its largest is 0.64 eV. Its differences between related molecules are 32% off, and 27 of the 30 that are clearly not zero have the right sign. The other methods' mean errors are PBE0-D3(BJ) 3.5% on 24, r²SCAN-D4 4.2% on 24, B2GP-PLYP-D3(BJ) 4.2% on 24, CCSD(T) 1.6% on 16.", "On 23 measured adiabatic ionisation energies of transition metals' compounds (small oxides, carbonyls, Cp compounds and three monofluorides), ωB97M-V is off by a mean of 0.22 eV (2.9%), which passes the limit of 5% that was set beforehand, as do its trends. Its mean signed error is -1.8%, and its largest is 0.68 eV. Its differences between related molecules are 16% off, and 37 of the 38 that are clearly not zero have the right sign. The other methods' mean errors are PBE0-D3(BJ) 2.4% on 23, r²SCAN-D4 2.7% on 23, B2GP-PLYP-D3(BJ) 7.1% on 23, CCSD(T) 1.7% on 14.", "On 36 measured adiabatic electron affinities of transition metals' compounds (mostly oxides and carbonyls, with only two halides), ωB97M-V is off by a mean of 0.20 eV (9.8%), which passes the limit of 12% that was set beforehand, as do its trends. Its mean signed error is -5.6%, and its largest is 0.82 eV. Its differences between related molecules are 32% off, and 71 of the 72 that are clearly not zero have the right sign. The other methods' mean errors are PBE0-D3(BJ) 9.5% on 36, r²SCAN-D4 10.7% on 36, B2GP-PLYP-D3(BJ) 18.5% on 36, CCSD(T) 4.9% on 30.", "On 14 measured vertical detachment energies (two thirds of them of metal halides' closed-shell anions), ωB97M-V is off by a mean of 0.13 eV (2.7%), but that is too few to judge. It gave no value for 1 more. Its mean signed error is -2.0%, and its largest is 0.22 eV. Its differences between related molecules are 17% off, and 5 of the 5 that are clearly not zero have the right sign. The other methods' mean errors are PBE0-D3(BJ) 11.1% on 14, r²SCAN-D4 15.0% on 14, B2GP-PLYP-D3(BJ) 5.4% on 14, CCSD(T) 1.2% on 14.", "On 16 measured thresholds of dissociative ionisation (of halomethanes, three hydrides and three carbonyls), ωB97M-V is off by a mean of 0.25 eV (2.1%), which passes the limit of 3% that was set beforehand, as do its trends. It had no case like this one, so this counts as unchecked.", "Vertical affinities and the other thresholds have no check of their own."], "check_of_the_search": "120 of these molecules, of up to 25 atoms, were drawn at random and calculated again from other starts, with twice the search. Of 63 main-group ones, 59 kept their ionisation energies and adiabatic affinity within 0.05 eV (about 0.5% of an ionisation energy), and in 1 a value changed by over 0.2 eV or only one search found the ion. Of 57 with a transition metal, 54 kept their ionisation energies and adiabatic affinity within 0.05 eV (about 0.5% of an ionisation energy), and in none a value changed by over 0.2 eV or only one search found the ion.", "check_in_a_second_code": "Psi4 1.11 repeated ωB97M-V's single points for 56 small molecules drawn at random, from its own first guess and with no search for the electronic state. Of 99 adiabatic ionisation energies and affinities, 88 agree within 0.02 eV (about 0.2% of an ionisation energy, or 1% of an affinity), and 9 differ by over 0.1 eV. In 8 of those Psi4's total energies are the higher, as they would be if it stopped in a higher state. The median difference is 0.3 meV. ", "doubts": ["Some of these results are doubtful; see the notes after them."], "ionisation": {"vertical_ionisation_energy": {"eV": {"ωB97M-V": 7.64, "PBE0-D3(BJ)": 7.77, "r²SCAN-D4": 7.8, "B2GP-PLYP-D3(BJ)": 7.82}, "agreement": "They agree on its sign, and span 0.18 eV (2% of ωB97M-V's).", "of_which_eV": {"spin–orbit": -0.01}}, "adiabatic_ionisation_energy": {"eV": {"ωB97M-V": 7.14, "PBE0-D3(BJ)": 7.36, "r²SCAN-D4": 7.47, "B2GP-PLYP-D3(BJ)": 7.34}, "agreement": "They agree on its sign, and span 0.33 eV (5% of ωB97M-V's).", "of_which_eV": {"zero-point": 0.02, "spin–orbit": 0.0}}, "the_ion's_relaxation_from_the_neutral's_structure_in_ωB97M-V_eV": -0.53, "the_orbital_that_is_emptied_in_ωB97M-V": {"percent_on": {"Mo 4d": 58, "C 2p": 24, "O 2p": 12}, "rms_radius_Å": 1.8, "note": "One of the two states is a broken-symmetry singlet, which can make this orbital too local.", "without_that_electron_it_is_a": "singlet"}}, "attachment": {"vertical_electron_affinity": {"eV": {"ωB97M-V": 1.99, "PBE0-D3(BJ)": 2.12, "r²SCAN-D4": 2.18, "B2GP-PLYP-D3(BJ)": 2.34}, "agreement": "They agree on its sign, and span 0.35 eV (18% of ωB97M-V's).", "of_which_eV": {"spin–orbit": 0.0}}, "adiabatic_electron_affinity": {"eV": {"ωB97M-V": 2.32, "PBE0-D3(BJ)": 2.5, "r²SCAN-D4": 2.6, "B2GP-PLYP-D3(BJ)": 2.71}, "agreement": "They agree on its sign, and span 0.39 eV (17% of ωB97M-V's).", "of_which_eV": {"zero-point": 0.02, "spin–orbit": 0.0}}, "anion's_vertical_detachment_energy": {"eV": {"ωB97M-V": 2.69, "PBE0-D3(BJ)": 2.83, "r²SCAN-D4": 2.87, "B2GP-PLYP-D3(BJ)": 3.03}, "agreement": "They agree on its sign, and span 0.34 eV (13% of ωB97M-V's).", "of_which_eV": {"spin–orbit": -0.01}}, "the_ion's_relaxation_from_the_neutral's_structure_in_ωB97M-V_eV": -0.3, "the_extra_electron's_orbital_in_the_relaxed_anion_in_ωB97M-V": {"percent_on": {"Mo 4d": 58, "C 2p": 22, "O 2p": 18}, "rms_radius_Å": 1.9, "without_that_electron_it_is_a": "doublet"}}, "breaking": {"a_threshold_is": "The least energy that an electron has to bring, for two parts at rest in their lowest forms. An ion can appear later than that, since no barrier or rate of breaking is calculated, and attachment happens only at the molecule's resonances, which aren't calculated either. A negative threshold means that the step gives out energy. To break a bond into neutrals or an ion pair, an electron usually has to excite the molecule first, which can take several eV more than the energy given. Only the breaks that are listed were calculated, and another, such as one within a ligand or the loss of H2 or HX, may need less.", "breaks": [{"parts": [{"species": "Mo(CO)3", "name": "tricarbonylmolybdenum", "spins": {"Mo(CO)3": "singlet", "Mo(CO)3⁺": "doublet", "Mo(CO)3⁻": "doublet"}, "in_ωB97M-V_eV": {"adiabatic ionisation energy": 7.71, "adiabatic electron affinity": 1.08}}, {"species": "Cp", "name": "cyclopentadienyl radical", "spins": {"Cp": "doublet", "Cp⁺": "triplet", "Cp⁻": "singlet"}, "in_ωB97M-V_eV": {"adiabatic ionisation energy": 8.32, "adiabatic electron affinity": 1.78}}], "thresholds": [{"bond dissociation energy at 0 K": "MoCp(CO)3 → Mo(CO)3 + Cp", "eV": {"ωB97M-V": 4.05, "PBE0-D3(BJ)": 3.82, "r²SCAN-D4": 3.69, "B2GP-PLYP-D3(BJ)": 4.05}, "agreement": "They agree on its sign, and span 0.36 eV (9% of ωB97M-V's).", "of_which_eV": {"zero-point": -0.17, "spin–orbit": 0.0}}, {"dissociative ionisation": "e⁻ + MoCp(CO)3 → Mo(CO)3⁺ + Cp + 2 e⁻", "eV": {"ωB97M-V": 11.76, "PBE0-D3(BJ)": 11.9, "r²SCAN-D4": 11.9, "B2GP-PLYP-D3(BJ)": 12.3}, "agreement": "They agree on its sign, and span 0.54 eV (5% of ωB97M-V's).", "of_which_eV": {"zero-point": -0.19, "spin–orbit": 0.0}, "dissociation_energy_of_MoCp(CO)3⁺_into_these_in_ωB97M-V_eV": 4.62}, {"dissociative ionisation": "e⁻ + MoCp(CO)3 → Mo(CO)3 + Cp⁺ + 2 e⁻", "eV": {"ωB97M-V": 12.37, "PBE0-D3(BJ)": 12.07, "r²SCAN-D4": 11.89, "B2GP-PLYP-D3(BJ)": 12.23}, "agreement": "They agree on its sign, and span 0.48 eV (4% of ωB97M-V's).", "of_which_eV": {"zero-point": -0.09, "spin–orbit": 0.0}, "dissociation_energy_of_MoCp(CO)3⁺_into_these_in_ωB97M-V_eV": 5.23}, {"dissociative attachment": "e⁻ + MoCp(CO)3 → Mo(CO)3⁻ + Cp", "eV": {"ωB97M-V": 2.97, "PBE0-D3(BJ)": 2.54, "r²SCAN-D4": 2.34, "B2GP-PLYP-D3(BJ)": 2.71}, "agreement": "They agree on its sign, and span 0.63 eV (21% of ωB97M-V's).", "of_which_eV": {"zero-point": -0.18, "spin–orbit": -0.01}, "dissociation_energy_of_MoCp(CO)3⁻_into_these_in_ωB97M-V_eV": 5.29}, {"dissociative attachment": "e⁻ + MoCp(CO)3 → Mo(CO)3 + Cp⁻", "eV": {"ωB97M-V": 2.27, "PBE0-D3(BJ)": 2.09, "r²SCAN-D4": 2.0, "B2GP-PLYP-D3(BJ)": 2.21}, "agreement": "They agree on its sign, and span 0.27 eV (12% of ωB97M-V's).", "of_which_eV": {"zero-point": -0.17, "spin–orbit": 0.0}, "dissociation_energy_of_MoCp(CO)3⁻_into_these_in_ωB97M-V_eV": 4.59}, {"ion pair": "e⁻ + MoCp(CO)3 → Mo(CO)3⁺ + Cp⁻ + e⁻", "eV": {"ωB97M-V": 9.98, "PBE0-D3(BJ)": 10.17, "r²SCAN-D4": 10.21, "B2GP-PLYP-D3(BJ)": 10.46}, "agreement": "They agree on its sign, and span 0.48 eV (5% of ωB97M-V's).", "of_which_eV": {"zero-point": -0.19, "spin–orbit": 0.0}}]}, {"parts": [{"species": "MoCp(CO)2", "name": "dicarbonyl(cyclopentadienyl)molybdenum", "spins": {"MoCp(CO)2": "doublet", "MoCp(CO)2⁺": "triplet", "MoCp(CO)2⁻": "singlet"}, "in_ωB97M-V_eV": {"adiabatic ionisation energy": 6.78, "adiabatic electron affinity": 1.45}}, {"species": "CO", "name": "carbon monoxide", "spins": {"CO": "singlet", "CO⁺": "doublet"}, "in_ωB97M-V_eV": {"adiabatic ionisation energy": 14.21}, "notes": ["No form of CO⁻ was found that holds its electron and lies less than 1 eV above CO, in ωB97X-D3(BJ) and without zero-point energy."]}], "thresholds": [{"bond dissociation energy at 0 K": "MoCp(CO)3 → MoCp(CO)2 + CO", "eV": {"ωB97M-V": 1.93, "PBE0-D3(BJ)": 2.2, "r²SCAN-D4": 2.29, "B2GP-PLYP-D3(BJ)": 2.2}, "agreement": "They agree on its sign, and span 0.36 eV (19% of ωB97M-V's).", "of_which_eV": {"zero-point": -0.09, "spin–orbit": 0.0}}, {"dissociative ionisation": "e⁻ + MoCp(CO)3 → MoCp(CO)2⁺ + CO + 2 e⁻", "eV": {"ωB97M-V": 8.71, "PBE0-D3(BJ)": 9.12, "r²SCAN-D4": 9.31, "B2GP-PLYP-D3(BJ)": 9.23}, "agreement": "They agree on its sign, and span 0.60 eV (7% of ωB97M-V's).", "of_which_eV": {"zero-point": -0.1, "spin–orbit": 0.0}, "dissociation_energy_of_MoCp(CO)3⁺_into_these_in_ωB97M-V_eV": 1.57}, {"dissociative ionisation": "e⁻ + MoCp(CO)3 → MoCp(CO)2 + CO⁺ + 2 e⁻", "eV": {"ωB97M-V": 16.15, "PBE0-D3(BJ)": 16.18, "r²SCAN-D4": 16.12, "B2GP-PLYP-D3(BJ)": 16.22}, "agreement": "They agree on its sign, and span 0.10 eV (1% of ωB97M-V's).", "of_which_eV": {"zero-point": -0.09, "spin–orbit": 0.0}, "dissociation_energy_of_MoCp(CO)3⁺_into_these_in_ωB97M-V_eV": 9.01}, {"dissociative attachment": "e⁻ + MoCp(CO)3 → MoCp(CO)2⁻ + CO", "eV": {"PBE0-D3(BJ)": 0.62, "r²SCAN-D4": 0.65}, "of_which_eV": {"zero-point": -0.09, "spin–orbit": 0.0}, "dissociation_energy_of_MoCp(CO)3⁻_into_these_in_ωB97M-V_eV": 2.8}, {"ion pair": "e⁻ + MoCp(CO)3 → MoCp(CO)2⁻ + CO⁺ + e⁻", "eV": {"ωB97M-V": 14.7, "PBE0-D3(BJ)": 14.6, "r²SCAN-D4": 14.48, "B2GP-PLYP-D3(BJ)": 14.36}, "agreement": "They agree on its sign, and span 0.34 eV (2% of ωB97M-V's).", "of_which_eV": {"zero-point": -0.08, "spin–orbit": 0.0}}]}], "notes": ["In ωB97M-V the lowest dissociative ionisation here is e⁻ + MoCp(CO)3 → MoCp(CO)2⁺ + CO + 2 e⁻, at 8.71 eV. It's the lowest in the other methods too.", "In ωB97M-V the lowest dissociative attachment here is e⁻ + MoCp(CO)3 → MoCp(CO)2⁻ + CO, at 0.48 eV. It's the lowest in the other methods too."]}, "structures": [{"species": "MoCp(CO)3", "spin": "doublet", "⟨S²⟩_in_ωB97M-V": 0.76, "in_ωB97X-D3(BJ)": {"parts": [{"part": "Mo", "count": 1, "Hirshfeld_charge_e": 0.32, "Hirshfeld_spin": 0.6}, {"part": "Cp", "count": 1, "distances_Å": {"Mo–C": [2.315, 2.315, 2.345, 2.346, 2.369]}, "Hirshfeld_charge_e": -0.02, "Hirshfeld_spin": 0.08}, {"part": "CO", "count": 2, "distances_Å": {"Mo–C": 2.001}, "Hirshfeld_charge_e": -0.1, "Hirshfeld_spin": 0.14}, {"part": "CO", "count": 1, "distances_Å": {"Mo–C": 1.971}, "Hirshfeld_charge_e": -0.11, "Hirshfeld_spin": 0.03}], "angles_degrees": {"C–Mo–C": [84, 99], "C–Mo–Cp": [119, 128]}, "zero_point_energy_eV": 3.002, "atoms_Å": "Mo 0.000 0.000 0.000; C 1.433 -1.841 -0.232; C 1.214 -1.263 -1.513; C -0.177 -1.409 -1.828; C -0.803 -2.077 -0.739; C 0.190 -2.349 0.244; H 2.389 -1.904 0.287; H 1.974 -0.823 -2.156; H -0.661 -1.098 -2.753; H -1.856 -2.348 -0.675; H 0.027 -2.854 1.196; C -1.766 0.748 0.571; O -2.796 1.161 0.864; C 0.074 1.609 -1.137; O 0.126 2.529 -1.825; C 1.181 1.070 1.210; O 1.894 1.672 1.878"}}, {"species": "MoCp(CO)3⁺", "spin": "singlet", "spins_relaxed": ["singlet", "triplet"], "electronic_energies_of_other_low_spins_over_this_one_eV": {"triplet": {"ωB97M-V": 0.15, "PBE0-D3(BJ)": 0.17, "r²SCAN-D4": 0.18, "B2GP-PLYP-D3(BJ)": 0.3}}, "starts_relaxed": {"by the learned potential": 52, "by DFT": 4}, "in_ωB97X-D3(BJ)": {"parts": [{"part": "Mo", "count": 1, "Hirshfeld_charge_e": 0.49}, {"part": "Cp", "count": 1, "distances_Å": {"Mo–C": [2.239, 2.24, 2.319, 2.323, 2.371]}, "Hirshfeld_charge_e": 0.29}, {"part": "CO", "count": 2, "distances_Å": {"Mo–C": 2.065}, "Hirshfeld_charge_e": 0.08}, {"part": "CO", "count": 1, "distances_Å": {"Mo–C": 2.005}, "Hirshfeld_charge_e": 0.05}], "angles_degrees": {"C–Mo–C": [78, 116], "C–Mo–Cp": [113, 122]}, "zero_point_energy_eV": 3.022, "atoms_Å": "Mo 0.000 0.000 0.000; C 1.465 -1.762 -0.382; C 1.195 -1.038 -1.585; C -0.203 -1.190 -1.886; C -0.785 -2.004 -0.864; C 0.248 -2.358 0.045; H 2.437 -1.875 0.099; H 1.932 -0.526 -2.204; H -0.713 -0.813 -2.773; H -1.822 -2.337 -0.816; H 0.119 -2.957 0.949; C -1.917 0.753 0.154; O -2.979 1.138 0.195; C 0.096 1.610 -1.191; O 0.161 2.491 -1.904; C 1.480 1.113 0.917; O 2.327 1.699 1.385"}}, {"species": "MoCp(CO)3⁻", "spin": "singlet", "spins_relaxed": ["singlet", "triplet"], "starts_relaxed": {"by the learned potential": 32, "by DFT": 3}, "in_ωB97X-D3(BJ)": {"parts": [{"part": "Mo", "count": 1, "Hirshfeld_charge_e": 0.25}, {"part": "Cp", "count": 1, "distances_Å": {"Mo–C": [2.375, 2.378, 2.382, 2.385, 2.388]}}, {"part": "CO", "count": 3, "distances_Å": {"Mo–C": 1.932}, "Hirshfeld_charge_e": -0.3}], "angles_degrees": {"C–Mo–C": [88, 89], "C–Mo–Cp": [126, 127]}, "zero_point_energy_eV": 2.978, "atoms_Å": "Mo 0.000 0.000 0.000; C 0.396 2.336 0.301; C 1.659 1.676 0.284; C 1.736 0.819 1.416; C 0.504 0.933 2.133; C -0.320 1.862 1.443; H 0.039 3.064 -0.426; H 2.436 1.807 -0.470; H 2.581 0.185 1.686; H 0.242 0.400 3.047; H -1.327 2.162 1.735; C -0.032 -1.870 0.482; O -0.034 -2.997 0.804; C 0.533 -0.532 -1.780; O 0.877 -0.831 -2.860; C -1.835 -0.166 -0.585; O -2.953 -0.238 -0.928"}}], "notes_on_the_results": {"doubts": ["ωB97M-V's adiabatic electron affinity is 0.31 eV (12%) below the measured value that our check had for this molecule. Either may be at fault.", "ωB97M-V lies 0.41 eV outside the other functionals' range for e⁻ + MoCp(CO)3 → MoCp(CO)2⁺ + CO + 2 e⁻, so the main value is unsure. In smaller compounds of transition metals where it did so, CCSD(T) usually lay towards the others.", "The singlet of MoCp(CO)2⁺ lies too close to its triplet to be sure of its spin.", "In ωB97M-V, MoCp(CO)3⁺ at the neutral's structure is a mixture of spins (⟨S²⟩ is 0.39, against 0.00 for a pure singlet), and no energy is corrected for that."]}, "run_times": ["ωB97X-D3(BJ) relaxations of a neutral species, with its vibrations, and its single points in four functionals and with spin–orbit coupling, and its ions at that structure, its Hartree–Fock orbitals and its dipole in small fields, in PySCF (17 atoms): 2,734 s on 16 vCPUs (AMD EPYC).", "search over the ions' shapes, conformers and spins, with the learned potential OrbMol-v2, 4 runs (7 to 17 atoms): 28 to 252 s each on 4 vCPUs (AMD EPYC, Intel Xeon).", "ωB97X-D3(BJ) relaxations of a cation, with its vibrations, and its single points in four functionals and with spin–orbit coupling, in PySCF (17 atoms): 1,964 s on 16 vCPUs (Intel Xeon).", "ωB97X-D3(BJ) relaxations of an anion, with its vibrations, and its single points in four functionals and with spin–orbit coupling, in PySCF (17 atoms): 1,820 s on 16 vCPUs (Intel Xeon).", "ωB97X-D3(BJ) relaxations of a neutral species, with its vibrations, and its single points in four functionals and with spin–orbit coupling, and its ions at that structure, its Hartree–Fock orbitals and its dipole in small fields, in PySCF, 2 runs (7 to 15 atoms): 567 to 2,790 s each on 8 vCPUs (AMD EPYC, Intel Xeon).", "ωB97X-D3(BJ) relaxations of a cation, with its vibrations, and its single points in four functionals and with spin–orbit coupling, in PySCF, 2 runs (7 to 15 atoms): 955 to 2,291 s each on 8 vCPUs (AMD EPYC, Intel Xeon).", "ωB97X-D3(BJ) relaxations of an anion, with its vibrations, and its single points in four functionals and with spin–orbit coupling, in PySCF, 2 runs (7 to 15 atoms): 1,132 to 4,033 s each on 8 vCPUs (AMD EPYC).", "ωB97X-D3(BJ) relaxations of a neutral species, with its vibrations, and its single points in four functionals and with spin–orbit coupling, and its ions at that structure, its Hartree–Fock orbitals and its dipole in small fields, in PySCF, 2 runs (2 to 10 atoms): 21 to 519 s each on 4 vCPUs (AMD EPYC).", "ωB97X-D3(BJ) relaxations of a cation, with its vibrations, and its single points in four functionals and with spin–orbit coupling, in PySCF, 2 runs (2 to 10 atoms): 26 to 537 s each on 4 vCPUs (AMD EPYC).", "ωB97X-D3(BJ) relaxations of an anion, with its vibrations, and its single points in four functionals and with spin–orbit coupling, in PySCF (10 atoms): 441 s on 4 vCPUs (AMD EPYC).", "ωB97X-D3(BJ) relaxations of an anion, in PySCF (2 atoms): 14 s on 4 vCPUs (AMD EPYC).", "a repeat of two charges' ωB97M-V single points, for the orbital between them, in PySCF (17 atoms): 468 s on 16 vCPUs (Intel Xeon)."]}